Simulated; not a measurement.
{"formula": "Na2NbF6", "space_group": "P4_2/mnm", "property": "relaxed structure and formation energy", "method": {"name": "r²SCAN", "program": "dft", "known_error": "On oxides and halides in our tests, it missed measured formation enthalpies by 0.07 eV per atom and volumes by 1% on average. Its competing phases and elements may have used any of our builds. Put on one zero, their energies agreed within 0.13 meV per atom in nine of ten, but about one magnetic run in fifty ended in another state."}, "notes": ["The hull is built from a list of measured and predicted phases of these elements, in the same method. Most of those were relaxed by a learned potential and then loosely by DFT, which in a few left the potential's cell as it was.", "In our tests the cohesive energies of 22 transition metals missed by 0.4 eV per atom on average, and a compound carries its elements' errors in proportion.", "A label such as F1 counts that element's sites, in the structure's order.", "The formation energy is relative to bcc Na, bcc Nb and F₂ molecules.", "r²SCAN can choose the wrong magnetic order, or give one to a crystal that really has none."], "caution": "Some of these results are doubtful; see the notes after them.", "structure": {"cell": {"a": 4.997, "c": 10.28}, "sites": [["Na", "4e", 0, 0, 0.3326], ["Nb", "2a", 0, 0, 0], ["F", "4f", 0.275, 0.275, 0], ["F", "8j", 0.3142, 0.3142, 0.3517]], "relaxed_in": "r²SCAN", "before_relaxation": {"source": "a measured one from the Crystallography Open Database", "space_group": "P4_2/mnm", "cell": {"a": 5.042, "c": 10.277}, "sites": [["Na", "4e", 0, 0, 0.336], ["Nb", "2a", 0, 0, 0], ["F", "4f", 0.285, 0.285, 0], ["F", "8j", 0.309, 0.309, 0.359]]}}, "values": {"formation_energy_eV_per_atom": -3.207, "energy_above_hull_meV_per_atom": 8, "cohesive_energy_eV_per_atom": 4.75, "band_gap_eV": 0.88, "gap_is_direct": true, "least_direct_gap_eV": 0.88, "density_g_per_cm3": 3.27, "volume_Å3_per_atom": 14.26, "magnetic_order": "ferromagnetic", "kind_of_order_is_decided_in_this_method": false, "net_moment_μB_per_formula_unit": 1.0, "dimensions_of_bonding": 3, "is_polar": false, "nearest_neighbours_Å": {"Nb–F": 1.94, "Na–F": 2.23}, "neighbours": {"Na": "6 F (2 at 2.23, 2 at 2.30 and 2 at 2.34 Å) [NaF₆ octahedron, angles 69 to 103°]", "Nb": "6 F (2 at 1.94 and 4 at 2.01 Å) [NbF₆ octahedron, angles 81 to 99°]", "F1": "1 Nb at 1.94 Å and 2 Na at 2.34 Å", "F2": "1 Nb at 2.01 Å and 2 Na at 2.23 and 2.30 Å"}, "shortest_distances_of_other_pairs_Å": {"Na–Nb": 3.42, "Na–Na": 3.44}, "lowest_mixture_of_other_formulas": [{"formula": "Na3NbF8", "space_group": "C2/c", "share_of_atoms": 0.889, "formation_energy_eV_per_atom": -3.264, "structure_is_by_analogy": true}, {"formula": "Nb2F5", "space_group": "Im-3m", "share_of_atoms": 0.104, "formation_energy_eV_per_atom": -3.022, "structure_is_from": "the Materials Project"}, {"formula": "Nb", "share_of_atoms": 0.007}], "energy_above_that_mixture_meV_per_atom": 8}, "measured": ["Measured at an unlisted temperature: a = 5.042 Å and c = 10.277 Å (Journal of Solid State Chemistry 62, 212, 1986; COD 1529840). The relaxed volume is 1.8% smaller. In the measured cell, the relaxed fractional coordinates put every atom within 0.09 Å of its measured place.", "Measured: volume 14.51 Å³/atom (diffraction)."], "notes_on_the_results": {"notes": ["A learned potential took the relaxation's first steps, and DFT finished it. Its relaxation looked for no distortion of lower symmetry, except any that an order of spins or orbitals brings. A separate calculation of its harmonic phonons, in the same method, gave an imaginary mode. That may mean that the crystal would distort at 0 K, but in a metal or a magnet it can also be only an error of that calculation. These values are for the structure as given.", "The lowest orders that were compared lie within 1 meV per magnetic atom of each other, so in this method the crystal would order only below about 10 K, if at all, unless other pairs of spins couple more strongly.", "Through its 6 F, Na shares edges with 1 Na and 1 Nb, and corners with 4 Na (Na–F–Na 120°) and 4 Nb. Through its 6 F, Nb shares edges with 2 Na, and corners with 8 Na.", "Learned potentials relaxed some other structures of this formula and put them higher, and DFT didn't calculate them. The nearest is in space group P-3m1, and is estimated to lie about 105 meV per atom higher.", "The relaxed crystal is itself among the listed phases, one from the Materials Project, and the Materials Project or the COD lists a sample in its space group.", "The magnetic order is undecided, since the lowest states are too close to rank with confidence.", "The band gap is direct, at a point near k = (0.32, 0.32, 0). Both edges of the gap belong to the majority spin. The valence bands are as high at A, to within 0.01 eV. Here k is in the reciprocal axes of the conventional cell.", "Without a U, the gap in r²SCAN of a compound with moments on an open d shell can be several times too narrow."]}, "run_times": {"relaxation_and_ground_state": ["r²SCAN single point, 5 runs (18 atoms): from 10 s (64 k-points, light settings) to 20 s (144 k-points, spin-polarised) on 4 vCPUs (AMD EPYC), summing to 69 s.", "r²SCAN single point, 4 runs (spin-polarised): from 9 s to 15 s (both of those: 36 atoms, 32 k-points, light settings) on 16 vCPUs (AMD EPYC), summing to 44 s.", "r²SCAN relaxation (18 atoms, 64 k-points, spin-polarised, 7 steps): 13 s on 16 vCPUs (AMD EPYC).", "r²SCAN single point with band energies, 2 runs (18 atoms, 144 k-points, spin-polarised): 13 s (bands at 31 k-points) and 14 s (bands at 70 k-points) on 16 vCPUs (AMD EPYC).", "Together these used 27 vCPU-minutes."]}}